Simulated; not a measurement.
{"formula": "Cu2V2O7", "space_group": "P-1", "property": "altermagnetism and spin splitting", "method": {"name": "r²SCAN", "program": "dft", "known_error": "Its classing of a given order agreed with a second analysis for all 137 antiferromagnets in our tests, so it is as sure as the calculated order and structure."}, "notes": ["The remaining notes are on the crystal's structure and ground state.", "A real form can lie above another if it is made at high pressure or temperature. DFT can also misrank two forms, as r²SCAN puts rutile above anatase, and hcp Co above bcc.", "r²SCAN can choose the wrong magnetic order, or give one to a crystal that really has none."], "caution": "The crystal's structure or ground state is in some doubt; see the notes after the results.", "values": {"is_altermagnet": false, "largest_spin_moment_within_a_sphere_μB": 0.66}, "measured": ["Measured on Cu2V2O7 (Fdd2): ordered moment 0.93 μB (for Cu, neutron diffraction)."], "structure": {"cell": {"a": 5.049, "b": 5.82, "c": 9.4, "alpha": 99.45, "beta": 97.52, "gamma": 97.27}, "sites": [["Cu", "2i", 0.2181, 0.3506, 0.4956], ["Cu", "2i", 0.2319, 0.3517, 0.9882], ["V", "2i", 0.2118, 0.7631, 0.802], ["V", "2i", 0.3345, 0.8316, 0.2818], ["O", "2i", 0.0558, 0.1891, 0.1187], ["O", "2i", 0.0846, 0.6787, 0.1498], ["O", "2i", 0.1142, 0.6201, 0.6221], ["O", "2i", 0.2287, 0.0444, 0.3914], ["O", "2i", 0.3991, 0.0435, 0.8086], ["O", "2i", 0.4102, 0.5989, 0.8964], ["O", "2i", 0.4533, 0.6351, 0.38]], "relaxed_in": "r²SCAN", "starting_structure": "a measured one from the Crystallography Open Database"}, "ground_state": {"method": "r²SCAN", "program": "dft", "energy_above_hull_meV_per_atom": 6, "magnetic_order": "antiferromagnetic"}, "notes_on_the_results": {"notes": ["In the calculated order, spins are opposed in all of the Cu1–Cu1 pairs at 2.97 Å and in all of the Cu2–Cu2 pairs at 2.98 Å. An element's sites are numbered as they come in the structure. The real crystal's pattern can be another.", "It isn't an altermagnet, since an inversion takes one spin's atoms to the other's, which makes the two spins' bands the same at every k-point. None of the orders that were searched is one.", "The remaining notes are on the crystal's structure and ground state.", "The crystal lies 6 meV per atom above another structure of this formula, a measured one (COD 9009357) in space group C2/c.", "Without a U, the gap in r²SCAN of a compound with moments on an open d shell can be several times too narrow."]}}